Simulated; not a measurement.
{"formula": "CaCuAsO4", "space_group": "Imma", "property": "orbital make-up of the electronic states", "method": {"name": "r²SCAN, with Löwdin's projections of the states", "program": "our DFT code", "known_error": "In our tests on 61 crystals, our DFT code and VASP agreed within 0.05 eV on a centre and 1 point on a share nine times in ten, but another choice of orbitals often changes a share by 10 to 60% of itself, and typically moves a centre by 0.1 eV, or by 0.3 for an early metal's d and 0.7 for a metal's p."}, "notes": ["Our DFT code projects the states on free atoms' orbitals, made orthogonal by Löwdin's method, and our own script averages over energy, so counts and shares are approximate.", "A shell's centre is the mean energy of the middle 80% of its filled states, over all its element's atoms, and its marks are the means around their 10% and 90% points. Its count includes its share of the bonds, so a formally empty shell has one too.", "What a shell has below the lowest energy that is counted, as in the 2s bands of N, O and F, is left out, so its count can be short.", "Energies are from the valence-band top, and states are counted down to −12 eV, or −17 for As 4s. A shell may have gaps between its marks, so its centre is a mean and needn't be a level. Weight in a distant band can pull a mark far out, and the centre too.", "The shares of the highest filled and the lowest empty state are means over any states that are degenerate with them. Those within 0.3 eV can differ, since a flatter band nearby can outweigh that state.", "The empty d shell of Ca is projected on for the shares, and not for the counts.", "The d shell of Ca is wide enough to take in part of the neighbours' states, so its weight in the filled states can be too high.", "The remaining notes are on the crystal's structure and ground state.", "r²SCAN binds monovalent Cu in oxides too weakly against divalent Cu and the metal, by about 0.1 eV for each Cu atom in our test against measurement. So it makes Cu₂O unstable against CuO and Cu, though the real one is stable.", "r²SCAN puts Cu's and Ag's filled d levels too high, so such a compound's gap is typically 0.8 to 1.5 eV too narrow, and can close."], "caution": "Some of these results are doubtful; see the notes after them.", "structure": {"cell": {"a": 5.829, "b": 7.667, "c": 8.002}, "sites": [["Ca", "4a", 0, 0, 0], ["Cu", "4c", 0.25, 0.25, 0.25], ["As", "4e", 0, 0.25, 0.6052], ["O", "8h", 0, 0.0644, 0.713], ["O", "8i", 0.2453, 0.25, 0.4807]], "relaxed_in": "r²SCAN", "starting_structure": "a calculated one from the Alexandria database"}, "values": {"filled_shells": {"Cu 3d": {"electrons_per_atom": 9.7, "centre_eV": -1.42, "lower_mark_eV": -3.5, "upper_mark_eV": -0.8}, "As 4s": {"electrons_per_atom": 0.5, "centre_eV": -10.35, "lower_mark_eV": -10.6, "upper_mark_eV": -8.0}, "As 4p": {"electrons_per_atom": 1.2, "centre_eV": -6.55, "lower_mark_eV": -7.8, "upper_mark_eV": -3.6}, "O 2p": {"electrons_per_atom": 5.1, "centre_eV": -4.43, "lower_mark_eV": -7.7, "upper_mark_eV": -2.2}}, "shares_within_0.3_eV_of_the_valence_band_top_percent": {"Cu 3d": 72, "O 2p": 17, "Ca 3d": 1, "the rest": 10}, "shares_within_0.3_eV_of_the_conduction_band_bottom_percent": {"Cu 3d": 19, "O 2p": 19, "As 4s": 13, "Ca 3d": 3, "the rest": 45}, "shares_of_the_highest_filled_state_percent": {"Cu 3d": 70, "O 2p": 21, "Ca 3d": 1, "the rest": 8}, "shares_of_the_lowest_empty_state_percent": {"Cu 3d": 23, "O 2p": 17, "As 4s": 11, "Ca 3d": 1, "the rest": 46}}, "ground_state": {"method": "r²SCAN", "program": "our DFT code", "energy_above_hull_meV_per_atom": 87, "magnetic_order": "none"}, "notes_on_the_results": {"notes": ["The rest of the states lies in shells that aren't named, such as most elements' outer s, or in no orbital, as between the atoms. At the conduction-band bottom it is so large that the named shells are a poor description. Most metals' empty p shells aren't projected on, so their neighbours' counts and shares take in part of that weight."]}, "run_times": {"this_property": ["Our DFT code, r²SCAN single point with density of states, 2 runs (14 atoms, 6×6×6 k-mesh, 12×12×12 k-mesh for the density of states): 23 to 29 s each on 16 vCPUs (AMD EPYC).", "Of these, the runs added for the analysis of the shells (methods run: r²SCAN) used 6.1 vCPU-minutes.", "Of these, the runs added for the analysis of the band edges (methods run: r²SCAN) used 7.7 vCPU-minutes.", "A calculation may also rest on runs that weren't added for it."]}}